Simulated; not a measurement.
{"property": "adsorption energy", "adsorbate": "NH", "adsorbate_name": "imidogen", "adsorbate_formula": "HN", "surface": "α-cristobalite SiO₂(101) with 4.9 single silanols per nm²", "series": ["Adsorption of NHx on α-cristobalite SiO₂(101) with 4.9 single silanols per nm², changing the number of H", "Adsorption of NH on hydroxylated crystalline oxides, changing the oxide", "Adsorption of NH on hydroxylated SiO₂, changing its form and face", "Adsorption of NH on the metals, nitrides and oxides that meet in selective deposition, changing the surface"], "definition": "The energy of the slab with one adsorbate, less those of the relaxed clean slab and the free adsorbate, so that a negative one means binding. It has no zero-point, thermal or spin–orbit term.", "method": "Plane-wave PAW DFT, with a dipole correction and Gaussian smearing of 0.01 eV, extrapolated to none. r²SCAN+rVV10 relaxed the slabs at a cutoff of 570 eV with the Γ point. rev-vdW-DF2, RPBE-D3, HSE06-D3 and ωB97M-V are self-consistent single points on those structures, at 510 eV (570 for ωB97M-V). D3 is the dftd3 library's, with zero damping for RPBE and Becke–Johnson damping for HSE06. The free adsorbate is in a box, at Γ. The DFT code's cutoffs are the middle of a smooth edge, and its single points have its search for lower electronic states. Its runs with the adsorbate are spin-polarised, with a free moment.", "slab": "The slab was cut from the bulk crystal, with two sheets of tetrahedra. Its lowest layers are held at the bulk's places, and their cut bonds are capped with H. Its top was annealed with the learned potential PET-MAD-S 1.6, and r²SCAN+rVV10 then chose among several forms. Its cell has 64 O, 32 Si and 16 H, and one adsorbate on one side, which is 0.61 per nm².", "search": "The learned potential PET-MAD with D3 proposed poses from 80 starts and 24 further moves, and a second search proposed other sites for a product. DFT took a few steps in 37 trials, starting with 0 or 2 unpaired electrons, and went on to relax 7. The search was for the whole molecule, and didn't look for its reactions, whose products may lie much lower. Starts were put in contact, so a barrier may lie between the gas and a structure here.", "known_errors": "Against 14 measured energies of small molecules on hydroxylated silica, r²SCAN+rVV10 failed our check. It missed them by 0.51 eV on average (95% of their mean), mostly binding too strongly, and changes between like cases by 0.30 eV (326%). The other methods' errors in the energies were 83% in rev-vdW-DF2, 78% in RPBE-D3, 101% in HSE06-D3 and 93% in ωB97M-V. All but one of those cases set a powder against the best site of a small patch of glass, which has deep hollows and strained Si. They leave out additions across a Si–O bond, by a rule made after the first results. On quartz, the one crystal, r²SCAN+rVV10's error was 5%. None of those adsorbates was a radical or a reactive fragment. In 76 adsorptions of molecules on silicon and, less often, its oxide and nitride, mostly weak ones, the mean differences from our values corrected to CCSD(T) were 8% (0.05 eV) for r²SCAN+rVV10, 10% for rev-vdW-DF2, 12% for ωB97M-V, 15% for RPBE-D3 and 17% for HSE06-D3. In 70 random cases, two searches that were at least as thorough as this one differed by over 0.05 eV in five (by up to 1.2 eV, or about 50%), and in a sixth only one of them found a minimum with the molecule whole. So a lower structure is missed in a few per cent or more. In 25 cases, 1.3 to 2 times the area moved the energy by 0.02 eV on average (1%), and 0.19 at most. In 27 cases on nine crystalline faces, a slab half as thick again moved it by 0.01 eV on average (1%) and 0.08 at most, but on rutile TiO₂(110) the thickness moved it by up to 0.3 eV (12%).", "adsorption_energy_eV": {"r²SCAN+rVV10": -0.36, "rev-vdW-DF2": -0.34, "RPBE-D3": -0.27, "HSE06-D3": -0.36, "ωB97M-V": -0.33}, "agreement": "The 5 functionals agree on the sign. They span 0.09 eV, or 25% of r²SCAN+rVV10's value.", "lower_product_from_another_start": {"about": "So in r²SCAN+rVV10 the whole adsorbate is at best metastable. The barrier to this wasn't calculated and may be high, and other products may lie lower.", "binding": "It has become NH2 (with H from the slab, bonded to the surface's O). Within the slab 1 O–H bond opened.", "energy_from_the_same_zero_eV": {"r²SCAN+rVV10": -1.95, "rev-vdW-DF2": -2.25, "RPBE-D3": -1.96, "HSE06-D3": -2.02, "ωB97M-V": -1.99}}, "in_r²SCAN+rVV10": {"geometry": {"about": "A bond here is a distance within 0.4 Å of the sum of two covalent radii, or 0.3 Å with H.", "binding": "No atom of it is within bonding distance of the surface. It donates 1 hydrogen bond and accepts 1 hydrogen bond.", "hydrogen_bonds_ang": [{"surface O–H···N": 1.85}, {"adsorbate N–H···O": 2.12}], "height_of_its_lowest_N_over_the_outermost_O_ang": 1.1, "its_most_changed_bonds_free_and_adsorbed_ang": {"N–H": [[1.04, 1.038]]}, "largest_move_in_the_slab_but_for_H_ang": {"O": 0.27}, "shortest_distance_to_its_periodic_images_ang": 12.04}, "parts_of_the_energy_eV": {"straining_the_slab": 0.1, "straining_the_adsorbate": 0.0, "joining_the_two_in_those_shapes": -0.46}, "rVV10's_term_within_the_whole_eV": -0.06, "bader_charges_e": {"net_on_the_adsorbate's_atoms": 0.01, "at_its_closest_bonds_before_and_after": {"surface H (which had bonds to 1 O)": [0.62, 0.64], "adsorbate N": [-0.32, -0.4], "adsorbate H": [0.32, 0.41], "surface O (which had bonds to 1 H and 1 Si)": [-1.46, -1.46]}}, "dipole_of_the_free_adsorbate_debye": 1.52, "shift_of_the_vacuum_level_on_adsorption_eV": -0.14, "moments_muB": {"free_adsorbate": 2.0, "clean_slab": 0.0, "slab_with_the_adsorbate": 2.0, "of_which_on_the_adsorbate_by_hirshfeld": 1.92}, "vibrations": {"about": "Harmonic and unscaled. The slab is fixed. Modes against the surface are rough, and those under 100 cm⁻¹ aren't listed.", "free_per_cm": [3262], "adsorbed_per_cm": [3277, 412, 375, 181, 123], "change_of_zero_point_energy_on_adsorption_eV": 0.07}, "other_relaxed_structures": [{"binding": "No atom of it is within bonding distance of the surface. It accepts 1 hydrogen bond.", "energy_from_the_same_zero_eV": -0.35}], "structure": {"about": "In Å, from the slab's nearest atom, with z along the outward normal.", "cell_ang": [[12.857, 0.0, 0.0], [-2.052, 12.692, 0.0], [0.0, 0.0, 25.0]], "adsorbate": ["N 1.14 -1.23 0.77", "H 1.98 -1.80 0.52"], "nearest_atoms_of_the_slab": ["H 0.00 0.00 0.00", "O 3.43 -2.84 -0.60", "H 4.36 -2.74 -0.32", "O -0.45 0.51 -0.70", "O 3.12 0.79 -0.26", "O 0.29 -1.60 -2.19", "H 3.91 0.68 0.27", "Si 3.20 -3.41 -2.11", "O 1.65 -3.77 -2.34", "Si -0.57 -0.22 -2.14", "Si 0.18 -3.16 -2.60"]}}, "orbital_levels_from_the_vacuum_eV": {"about": "A thin slab's edges differ from a thick crystal's, and may be those of either face. An empty level within 1.2 eV of the vacuum is left out.", "r²SCAN+rVV10": {"clean_slab_over_the_whole_zone": {"highest_filled": -8.31, "lowest_empty": -1.59}, "free_adsorbate": {"highest_filled": -8.48, "lowest_empty": -3.37}, "with_the_adsorbate_on_the_mesh": {"highest_filled": -8.12, "lowest_empty": -3.74, "shares_of_those_on_the_adsorbate": [0.04, 0.9]}}, "HSE06": {"clean_slab_over_the_whole_zone": {"highest_filled": -9.17, "lowest_empty": -1.4}, "free_adsorbate": {"highest_filled": -9.35, "lowest_empty": -2.98}, "with_the_adsorbate_on_the_mesh": {"highest_filled": -9.0, "lowest_empty": -3.23, "shares_of_those_on_the_adsorbate": [0.04, 0.9]}}}, "runs_below": "They are those on the slab with its adsorbate, and any that ran out of memory. The references' had like inputs, and are left out with their warnings. The first steps were stopped after six on purpose, which the DFT code can call a failure.", "run_times": ["search for poses with the learned potential PET-MAD-S 1.6.0 and D3 (114 atoms): 1,319 s on 16 vCPUs (AMD EPYC).", "r²SCAN+rVV10 first steps from several poses in the DFT code, 10 runs (114 atoms): 156 to 392 s each on 8 vCPUs (AMD EPYC).", "r²SCAN+rVV10 relaxation, 7 runs (114 atoms): 78 to 357 s each on 8 vCPUs (AMD EPYC).", "relaxations with a learned potential, and not DFT (114 atoms): 18 s on one shared H100.", "r²SCAN+rVV10 forces at displaced structures, for vibrations, in the DFT code (114 atoms): 538 s on 8 vCPUs (AMD EPYC).", "r²SCAN+rVV10 single point, 3 runs (114 atoms): 119 to 464 s each on 8 vCPUs (AMD EPYC, Intel Xeon).", "rev-vdW-DF2 and RPBE single points, 2 runs (114 atoms): 48 to 128 s each on 8 vCPUs (AMD EPYC).", "HSE06 single point (114 atoms): 1,166 s on 8 vCPUs (Intel Xeon).", "run in the DFT code that needed more memory: 409 s on 8 vCPUs (Intel Xeon).", "ωB97M-V single point (114 atoms): 890 s on 16 vCPUs (AMD EPYC).", "HSE06 single point (114 atoms): 13 s on one H200.", "ωB97M-V single point (114 atoms): 18 s on one H200."]}